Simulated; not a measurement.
{"formula": "Rb2Y2PaTe6", "space_group": "C2/m", "property": "band gap", "method": {"name": "HSE06, without phonons or spin–orbit coupling", "program": "dft", "known_error": "We have no test on such magnets, and in our tests on four magnetic dioxides of actinides HSE06 missed the measured gap by 0.3 eV on average."}, "notes": ["The least direct gap is taken within one spin.", "Spin–orbit coupling, which is left out, splits a partly filled f shell, and may change this gap markedly.", "Coordinates of k are in the reciprocal axes of the conventional cell.", "The remaining notes are on the crystal's structure and ground state.", "Few compounds of Pa have been made, so a missing competing phase is likelier than usual.", "A partly filled 5f shell has several states in r²SCAN, and a calculation can end in one that is up to 0.1 eV per atom above the lowest, with another gap and another ranking of the magnetic orders.", "r²SCAN+rVV10 can choose the wrong magnetic order, or give one to a crystal that really has none."], "caution": "The crystal's structure or ground state is in some doubt; see the notes after the results.", "structure": {"cell": {"a": 7.673, "b": 13.297, "c": 8.985, "beta": 106.62}, "sites": [["Rb", "4g", 0, 0.1664, 0], ["Y", "4h", 0, 0.3325, 0.5], ["Pa", "2c", 0, 0, 0.5], ["Te", "4i", 0.2683, 0, 0.2989], ["Te", "8j", 0.2356, 0.1655, 0.7023]], "relaxed_in": "r²SCAN+rVV10", "starting_structure": "a calculated one from the Alexandria database"}, "values": {"band_gap_eV": 2.01, "gap_type": "between opposite spins", "valence_top_at": "Γ", "conduction_bottom_at": "zone-boundary point k = (0.5, 0.5, −0.5)", "least_direct_gap_eV": 2.22, "least_direct_gap_at": "zone-boundary point k = (0, 1, 0)", "band_gap_with_spin_orbit_eV": null}, "ground_state": {"method": "r²SCAN+rVV10", "program": "dft", "energy_above_hull_meV_per_atom": 8, "band_gap_eV": 0.82, "band_gap_with_spin_orbit_eV": 0.65, "magnetic_order": "ferromagnetic", "kind_of_order_is_decided_in_this_method": false}, "notes_on_the_results": {"notes": ["The valence top is in the minority spin, and the conduction bottom in the other.", "HSE06 with spin–orbit coupling isn't set up here for magnets. The change that the coupling makes in r²SCAN+rVV10 would leave a gap of 1.83 eV, but what it does to this partly filled shell there needn't hold in HSE06.", "The remaining notes are on the crystal's structure and ground state.", "The ground state's moments on protactinium are the spins alone, without the orbital moments that spin–orbit coupling brings. The real moments on protactinium, and their order, may be quite different, or they may vanish.", "The magnetic order is undecided, since the lowest states are too close to rank with confidence. The spins lie 7.7 Å or more apart and hardly couple, so they would be paramagnetic at all but the lowest temperatures."]}, "run_times": {"this_property": ["HSE06 single point with band energies, 2 runs (11 atoms, 18 k-points, bands at 5 k-points, spin-polarised): 4.2 to 5.4 min each on 16 vCPUs (AMD EPYC).", "PBEsol+U single point, 2 runs (11 atoms, 8 k-points, spin-polarised): 11 to 27 s each on 4 vCPUs (AMD EPYC).", "PBEsol+U search for the lowest filling of the orbitals (11 atoms, 8 k-points, spin-polarised, light settings): 73 s on 4 vCPUs (Intel Xeon).", "Together these used 2.7 vCPU-hours."]}}